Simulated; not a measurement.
{"formula": "Ni2Sc2O7", "space_group": "Fd-3m", "property": "point defect", "of": {"defect": "Cl on O's site", "site": ["O", "48f", 0.335, 0.125, 0.125]}, "method": {"name": "DD-RSH-CAM supercell at one k-point, with the atoms held where r²SCAN left them after a search in PBEsol, and corrected for its size", "program": "VASP 6.6.1, with our DFT code for the band gap and the permittivities, and pydefect 0.10.1 for the correction", "known_error": "Seventeen donors' levels were 0.19 eV from measured ones on average, but the six deeper than 0.1 eV were 0.4 off and the worst 1.7."}, "caution": "Some of these results are doubtful; see the notes after them.", "structure": {"origin_choice": 2, "cell": {"a": 9.449}, "sites": [["Ni", "16c", 0, 0, 0], ["Sc", "16d", 0.5, 0.5, 0.5], ["O", "8b", 0.375, 0.375, 0.375], ["O", "48f", 0.335, 0.125, 0.125]], "relaxed_in": "r²SCAN", "starting_structure": "a guess, made by putting other elements into another crystal's structure, and relaxing or resizing it with learned potentials"}, "values": {"host_band_gap_eV": 2.36, "stable_charges": null, "transition_levels": null}, "ground_state": {"method": "r²SCAN", "program": "our DFT code", "energy_above_hull_meV_per_atom": 0, "magnetic_order": "none"}, "notes_on_the_results": {"notes": ["Charges from +1 to −1 were calculated, in a supercell of 88 atoms whose images lie 9.4 Å apart. There, at one mean-value k-point, away from Γ, VASP relaxed ten defect structures with PBEsol, and then, with r²SCAN, the best at each charge that the defect held. A relaxation stops, often at its first step in the second functional, once it is predicted to gain under 4 meV more in the first or 8 meV in the second, and that gain is counted. One that runs out of steps may have up to 50 meV left. The size correction (after Kumagai and Oba) uses a static permittivity of 22. Of two sites it is on the one that is lowest at a charge of +1, by 2.30 eV in PBEsol. Its other charges were started only there, and on another site its levels may differ.", "VASP then ran DD-RSH-CAM on two of the defect's structures and on the perfect cell, with the atoms held. Those are the states that were stable in r²SCAN or might become so, and the hybrid hasn't tested any other charge. The valence-band top is the perfect cell's highest level, moved by r²SCAN's step from its k-point to the true top, and the gap of 2.4 eV is DD-RSH-CAM's by our DFT code. DD-RSH-CAM's share of exact exchange falls from 100% at short range to 9% at long range, which is the inverse of the crystal's electronic permittivity, and is half way between at 0.3 Å. Where a band edge is made of d levels whose shell isn't full, DD-RSH-CAM's gap can be far too wide: by 1 to 3 eV in the monoxides from MnO to NiO (Liu et al., 2020, J. Phys.: Condens. Matter 32, 015502). In our tests it is 0.7 eV too wide in TiO₂, whose shell is empty, and in LiCoO₂, whose cobalt has no moment, it is 6.5 eV where HSE06 gives 4.2.", "The defect seems to be neutral at every Fermi level, with no level found in the gap. No positive state was found to be stable in the gap. No negative state was found to be stable in the gap.", "Counting from the valence-band top, the study from r²SCAN's energies, in HSE06's gap of 2.0 eV, has (+1/0) shallow, about 0.032 eV from the conduction-band bottom by a hydrogen-like model.", "At a charge of 0, with one unpaired electron, it has 2 Ni at 2.04 Å, 2 O at 2.49 Å and 2 Sc at 2.59 Å, where O had 2 Ni at 1.85 Å, 2 Sc at 2.29 Å and 2 O at 2.42 Å.", "At a charge of 0, DD-RSH-CAM leaves a force of 1.4 eV/Å, net of any in the perfect cell, on an atom, so that state might gain up to some tenths of an eV by relaxing.", "At a charge of 0 the host's own atoms have taken moments in the hybrid, which the runs without spin lack. That can make it far too stable, so these levels and energies can't be trusted. At a charge of −1 the extra electrons spread widely from each of the search's usual starting structures that settled in PBEsol, whose conduction band lies too low. So three distorted starting structures were relaxed again at a k-point where that band lies 0.27 eV higher. None gave a settled structure with those electrons localised in the gap. A DX centre isn't ruled out.", "In our runs such a defect very seldom keeps an odd electron at every Fermi level, so another stable charge and its level may well have been missed. Only the nearest neighbours are listed, so longer bonds may be left out. The host's Ni may turn high-spin beside a defect, which wasn't sought, so lower states may have been missed.", "The remaining notes are on the crystal's structure and ground state.", "At its size, the gap in r²SCAN is typically 20 to 40% too narrow, by our tests, and can be under half the real one."]}, "run_times": {"this_property": ["Our DFT code, r²SCAN DFPT permittivity and Born charges with their ground state (22 atoms, 5×5×5 k-mesh, further k-points of its own for the field's response): 26 s on 16 vCPUs (AMD EPYC).", "Our DFT code, RPA@r²SCAN dielectric matrix at one q-point with its ground state (22 atoms, 4 k-points, 880 empty bands, 150 eV screening cutoff): 15 s on 16 vCPUs (AMD EPYC).", "Our DFT code, DD-RSH-CAM single point (22 atoms, 4×4×4 k-mesh): 27 s on 16 vCPUs (AMD EPYC).", "Our DFT code, r²SCAN single point (22 atoms, 4×4×4 k-mesh): 8 s on 4 vCPUs (Intel Xeon).", "Our DFT code, HSE06 single point (22 atoms, 4×4×4 k-mesh): 49 s on 16 vCPUs (Intel Xeon).", "Our DFT code, r²SCAN single point with band energies (22 atoms, 5×5×5 k-mesh, bands at 4 k-points): 10 s on 4 vCPUs (Intel Xeon).", "Our DFT code, r²SCAN DFPT Γ-point phonons, permittivity and Born charges with their ground state (22 atoms, 5×5×5 k-mesh, further k-points of its own for the field's response): 97 s on 16 vCPUs (Intel Xeon).", "pydefect, finite-size charge corrections, 10 runs: 2 to 4 s each on 4 vCPUs, summing to 22 s.", "Its runs, timed or not, include those on the perfect crystal, and the semilocal search for the defect's structures."]}}